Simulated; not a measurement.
{"material": "BaSi₆ on Ga₂AsP(001)", "family": "metallic compounds on III–V and II–VI semiconductors", "design": {"semiconductor": "Ga2AsP", "face": "(001)", "contact": "BaSi6"}, "name": "BaSi₆ on Ga₂AsP(001)", "semiconductor": "Ga2AsP", "semiconductor_face": "(001)", "contact": "BaSi6", "contact_structure": "relaxed from COD 8103027", "contact_space_group": "Cmcm", "spin": "none, so any magnetic order is left out", "terminating_element": null, "segregated_element": null, "method": "Periodic cells of alternating semiconductor and contact, each with two interfaces and its own orientation of the contact, which takes the strain. The learned potential PET-MAD chose each cell's endings and arrangement. Our DFT code then relaxed all but the semiconductor's middle in r²SCAN (PAW, 480 eV). A barrier joins r²SCAN's Fermi level to the bulk's HSE06 band edges through the electrostatic potential in that middle, with spin–orbit coupling in the valence edge. It and the interface energy are means of the cell's two interfaces. The interface energy is against the bulk semiconductor and the strained contact, whose strain energy is the learned potential's, at the chemical potentials given, which are in the middle of any range that is left free, and against the pure element for any added atoms. That with no reservoir has each cell at the potentials that favour it least, of those that the two crystals allow with the difference between the two mixed elements held as given. A relaxation has settled once its forces are under 0.12 eV/Å and the next step promises under 0.03 eV, or once they are under 0.35 eV/Å and two steps have gained under 0.03 eV.", "check_against_measurements": {"summary": "This method failed its comparison with measurements on such contacts. Against 47 published barriers of cleanly laid contacts on III–V crystals, nearly all pure metals and two on an antimony-covered face, it was 0.30 eV off (root mean square), and 0.19 eV too low on average. The difference between two contacts on one crystal was 0.22 eV off, which is worse than the 0.17 eV of predicting none, though the difference between two semiconductors under one metal did beat that. These compounds, the ordered alloys and interface energies are unchecked. So these values are this method's, and aren't known to be a real contact's.", "properties": {}}, "notes": ["arsenic's chemical potential is against its layers as r²SCAN relaxed them, which lie much further apart than in grey arsenic", "every interface is clean and at 0 K; the search lets the outer 3 to 4 Å of each crystal mix, which for a reactive metal can take up most or all of the contact, as that may be only 11 Å thick", "the search is short and can miss the lowest arrangement, and the barriers have no image lowering or band bending", "the k-mesh is shifted to leave out the zone's centre, so states at a band's very edge aren't sampled; a negative barrier means that the Fermi level lies in the band, and its size is rough", "VASP supplied the band edges' small steps from the k-mesh to the true extrema, and the spin–orbit shift", "the two mixed elements' chemical potentials differ as the energies of formation of GaAs and GaP do, or as nearly as the contact allows", "Ga₂AsP is an ordered crystal, which stands for the alloy with equal parts"], "caution": "Some of these results are doubtful; see the notes after them.", "electron_barrier_eV": 1.42, "hole_barrier_eV": 0.39, "hse06_band_gap_eV": 1.81, "interface_energy_J_per_m2": -0.6, "interface_energy_with_no_reservoir_J_per_m2": -0.14, "values_are": "means over the cells", "cells_without_a_result": 0, "barrier_standard_error_eV": 0.14, "barrier_standard_error_is": "from the 0.14 eV by which such a contact's cells usually scatter", "chemical_potentials_against_the_elements_eV": {"Ga": -0.44, "As": -0.44, "P": -0.59, "Ba": -0.32, "Si": -0.05}, "cells": [{"contact_face": "(001)", "contact_strains_percent": [4.2, -4.6], "area_angstrom2": 46.3, "formula": "As15Ba8Ga27P15Si24", "electron_barrier_eV": 1.42, "hole_barrier_eV": 0.39, "interface_energy_J_per_m2": -0.6, "rough_electron_barriers_at_the_semiconductors_upper_and_lower_faces_from_the_field_in_its_middle_eV": [1.36, 1.48], "k_mesh": [6, 4, 1], "largest_force_eV_per_angstrom": 0.057, "relaxation_settled": true, "thickest_mixed_layer_angstrom": 0.0, "contact_atoms": 32, "contact_atoms_over_3.6_angstrom_from_the_semiconductors": 26, "structure_from_the_learned_potential": {"lattice_angstrom": [[3.93, 3.931, 0.0], [-7.861, 3.931, 0.0], [-1.977, 1.984, 43.447]], "species": ["Si", "Si", "Si", "Si", "Si", "Si", "Ba", "Ba", "Ba", "P", "P", "P", "Ga", "Ga", "Ga", "As", "As", "As", "Ga", "Ga", "Ga", "P", "P", "P", "Ga", "Ga", "Ga", "As", "As", "As", "Ga", "Ga", "Ga", "P", "P", "P", "Ga", "Ga", "Ga", "As", "As", "As", "Ga", "Ga", "Ga", "P", "P", "P", "Ga", "Ga", "Ga", "As", "As", "As", "Ga", "Ga", "Ga", "P", "P", "P", "Ga", "Ga", "Ga", "As", "As", "As", "Ba", "Ba", "Ba", "Si", "Si", "Si", "Si", "Si", "Si", "Si", "Si", "Si", "Si", "Si", "Si", "Ba", "Ba", "Si", "Si", "Si", "Si", "Si", "Si"], "cartesian_positions_angstrom": [[1.851, 3.179, -18.044], [-4.019, 3.184, -17.999], [-0.331, 2.307, -17.598], [-2.269, 6.23, -17.512], [3.702, 3.921, -16.766], [-2.165, 3.895, -16.659], [-0.003, 5.891, -14.22], [-3.895, 5.856, -14.115], [-0.03, 2.01, -14.101], [-5.886, 3.917, -12.621], [1.955, 3.946, -12.603], [-1.963, 3.925, -12.545], [3.928, 3.93, -11.201], [-3.929, 3.916, -11.179], [-0.0, 3.941, -11.17], [-3.937, 5.897, -9.747], [0.01, 1.959, -9.742], [-0.001, 5.896, -9.722], [-1.958, 1.963, -8.308], [-5.893, 5.894, -8.306], [-1.973, 5.895, -8.307], [-5.896, 3.929, -6.952], [1.965, 3.929, -6.952], [-1.966, 3.928, -6.953], [-3.93, 3.931, -5.61], [0.0, 0.0, -5.61], [0.0, 3.931, -5.61], [-3.93, 5.896, -4.171], [0.0, 1.965, -4.171], [0.0, 5.896, -4.171], [-5.896, 5.896, -2.731], [-1.965, 1.965, -2.731], [-1.965, 5.896, -2.731], [-5.896, 3.931, -1.39], [1.965, 3.931, -1.39], [-1.965, 3.931, -1.39], [-3.93, 3.931, -0.048], [0.0, 0.0, -0.048], [0.0, 3.931, -0.048], [-3.93, 5.896, 1.39], [0.0, 1.965, 1.39], [0.0, 5.896, 1.39], [-5.896, 5.896, 2.83], [-1.965, 1.965, 2.83], [-1.965, 5.896, 2.83], [-5.896, 3.931, 4.172], [1.965, 3.931, 4.172], [-1.965, 3.931, 4.172], [-3.93, 3.931, 5.513], [0.0, 0.0, 5.513], [0.0, 3.931, 5.513], [-3.932, 5.895, 6.947], [-0.004, 1.964, 6.945], [-0.002, 5.896, 6.945], [1.96, 1.972, 8.386], [-1.966, 5.892, 8.388], [-1.969, 1.965, 8.39], [-5.903, 3.932, 9.712], [-1.96, 3.924, 9.732], [1.956, 3.936, 9.734], [-3.943, 3.939, 11.063], [-3.926, 7.858, 11.076], [-0.0, 3.933, 11.104], [-3.947, 5.894, 12.536], [-3.935, 1.994, 12.588], [-0.002, 1.942, 12.615], [-1.994, 3.989, 14.15], [1.987, 3.895, 14.194], [-5.907, 3.924, 14.353], [-4.127, 5.884, 16.68], [-2.207, 1.991, 16.785], [-0.31, 0.363, 17.517], [-2.306, 4.3, 17.618], [-5.989, 5.177, 18.014], [-0.12, 5.167, 18.06], [-4.977, 3.238, 19.156], [0.916, 3.225, 19.146], [-2.828, 4.085, 19.92], [3.096, 4.067, 19.832], [-2.903, 6.402, 20.507], [-0.917, 2.425, 20.506], [0.169, 5.301, 21.727], [-5.71, 5.314, 21.725], [-2.905, 6.401, 22.943], [-0.921, 2.425, 22.944], [-2.833, 4.085, 23.544], [3.086, 4.065, 23.622], [-4.98, 3.234, 24.299], [0.912, 3.218, 24.309]]}, "structure_relaxed_in_r2scan": {"lattice_angstrom": [[3.93, 3.931, 0.0], [-7.861, 3.931, 0.0], [-1.986, 1.979, 43.434]], "species": ["Si", "Si", "Si", "Si", "Si", "Si", "Ba", "Ba", "Ba", "P", "P", "P", "Ga", "Ga", "Ga", "As", "As", "As", "Ga", "Ga", "Ga", "P", "P", "P", "Ga", "Ga", "Ga", "As", "As", "As", "Ga", "Ga", "Ga", "P", "P", "P", "Ga", "Ga", "Ga", "As", "As", "As", "Ga", "Ga", "Ga", "P", "P", "P", "Ga", "Ga", "Ga", "As", "As", "As", "Ga", "Ga", "Ga", "P", "P", "P", "Ga", "Ga", "Ga", "As", "As", "As", "Ba", "Ba", "Ba", "Si", "Si", "Si", "Si", "Si", "Si", "Si", "Si", "Si", "Si", "Si", "Si", "Ba", "Ba", "Si", "Si", "Si", "Si", "Si", "Si"], "cartesian_positions_angstrom": [[1.872, 3.198, -18.021], [-4.006, 3.201, -17.976], [-0.323, 2.313, -17.595], [-2.264, 6.232, -17.491], [3.732, 3.949, -16.751], [-2.122, 3.904, -16.665], [0.0, 5.886, -14.208], [-3.907, 5.845, -14.142], [-0.058, 2.011, -14.086], [-5.895, 3.911, -12.615], [1.946, 3.936, -12.59], [-1.975, 3.936, -12.533], [3.925, 3.922, -11.199], [-3.942, 3.92, -11.176], [-0.007, 3.938, -11.163], [-3.942, 5.895, -9.739], [0.003, 1.955, -9.739], [-0.006, 5.897, -9.72], [-1.963, 1.964, -8.3], [-5.9, 5.895, -8.297], [-1.975, 5.893, -8.298], [-5.896, 3.929, -6.952], [1.964, 3.93, -6.952], [-1.965, 3.928, -6.952], [-3.93, 3.931, -5.61], [0.0, 0.0, -5.61], [0.0, 3.931, -5.61], [-3.93, 5.896, -4.171], [0.0, 1.965, -4.171], [0.0, 5.896, -4.171], [-5.896, 5.896, -2.731], [-1.965, 1.965, -2.731], [-1.965, 5.896, -2.731], [-5.896, 3.931, -1.39], [1.965, 3.931, -1.39], [-1.965, 3.931, -1.39], [-3.93, 3.931, -0.048], [0.0, 0.0, -0.048], [0.0, 3.931, -0.048], [-3.93, 5.896, 1.39], [0.0, 1.965, 1.39], [0.0, 5.896, 1.39], [-5.896, 5.896, 2.83], [-1.965, 1.965, 2.83], [-1.965, 5.896, 2.83], [-5.896, 3.931, 4.172], [1.965, 3.931, 4.172], [-1.965, 3.931, 4.172], [-3.93, 3.931, 5.513], [0.0, 0.0, 5.513], [0.0, 3.931, 5.513], [-3.934, 5.895, 6.951], [-0.005, 1.965, 6.949], [-0.004, 5.897, 6.949], [1.959, 1.97, 8.389], [-1.969, 5.89, 8.39], [-1.971, 1.965, 8.389], [-5.908, 3.931, 9.714], [-1.965, 3.923, 9.731], [1.953, 3.936, 9.732], [-3.947, 3.936, 11.052], [-3.935, 7.857, 11.065], [-0.004, 3.929, 11.092], [-3.959, 5.894, 12.521], [-3.942, 1.988, 12.57], [-0.007, 1.942, 12.596], [-2.013, 3.985, 14.128], [1.975, 3.891, 14.196], [-5.91, 3.923, 14.305], [-4.091, 5.879, 16.698], [-2.181, 2.005, 16.788], [-0.311, 0.352, 17.518], [-2.3, 4.295, 17.63], [-5.986, 5.187, 18.005], [-0.108, 5.181, 18.054], [-4.966, 3.251, 19.134], [0.926, 3.221, 19.128], [-2.817, 4.089, 19.925], [3.107, 4.07, 19.822], [-2.919, 6.413, 20.51], [-0.927, 2.423, 20.513], [0.168, 5.3, 21.734], [-5.706, 5.312, 21.736], [-2.92, 6.413, 22.955], [-0.93, 2.424, 22.952], [-2.821, 4.086, 23.543], [3.1, 4.068, 23.639], [-4.97, 3.245, 24.332], [0.922, 3.219, 24.342]]}}], "notes_on_the_results": {"notes": ["in cell 1 the two interfaces together are rich in the semiconductor's anions, as the search could choose among a face's endings and add atoms; a real contact with fewer to draw on could have another barrier", "a negative interface energy may mean that the two crystals gain by reacting, or may come from where a free chemical potential was put in its range. The barrier is that of the arrangements found, and another search could give a different one", "the search could add or remove atoms at the chemical potentials given, as if from a reservoir, and the interface energy includes what that gained; had the two crystals been their only source, with pure elements left over or the alloy's proportions shifted, the same cells would give −0.14 J/m², or less if those elements reacted in turn", "along (001) this ordered alloy is a stack of pure planes, and the search tried only three of each face's four endings, so which parent compound's layer meets the contact, and a surplus of up to a plane, may come from that limit or from only a slight preference"]}, "run_times": ["structure search with the learned potential PET-MAD (89 atoms): 527 s on 16 vCPUs (AMD EPYC).", "r²SCAN relaxation in our DFT code (89 atoms): 85 s on 16 vCPUs (AMD EPYC).", "r²SCAN single point in our DFT code (89 atoms): 285 s on 16 vCPUs (AMD EPYC)."]}